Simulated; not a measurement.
{"formula": "Lu(CH3ON)2(HCO2)3", "space_group": "C2", "property": "lattice thermal conductivity", "of": {"temperature_K": 600}, "method": {"name": "the phonons' Boltzmann equation with three-phonon, four-phonon and isotope scattering, and wave-like tunnelling between branches, on forces from r²SCAN", "program": "The DFT code, phono3py 4.13 and FourPhonon 1.3, with our own scripts for the force constants", "known_error": "In our tests near 300 K, some in PBEsol, crystals that were too anharmonic for this method or had imaginary modes came out at 0.3 to 4 times the measured value."}, "notes": ["An element's sites are numbered in the order in which the structure lists them.", "Wavevectors q are in the reciprocal axes of the conventional cell.", "The remaining notes are on the crystal's structure and ground state.", "Another structure of this formula may hold other molecules, as an isomer does, and then isn't a form of the same compound.", "The gap in r²SCAN is typically 20 to 30% too narrow, by our tests."], "caution": "Some of these results are doubtful; see the notes after them.", "values": {"conductivity_W_per_m_K": null}, "structure": {"cell": {"a": 11.142, "b": 7.02, "c": 6.472, "beta": 108.87}, "sites": [["N", "4c", 0.151, 0, 0.9665], ["H", "2a", 0, 0.3938, 0], ["H", "4c", 0.0089, 0.0236, 0.6787], ["H", "4c", 0.1245, 0.8623, 0.9706], ["H", "4c", 0.1867, 0.8456, 0.3822], ["H", "4c", 0.2208, 0.0586, 0.094], ["Lu", "2b", 0, 0.4818, 0.5], ["C", "2a", 0, 0.5492, 0], ["C", "4c", 0.0873, 0.1008, 0.7954], ["C", "4c", 0.2378, 0.7782, 0.5399], ["O", "4c", 0.0037, 0.6335, 0.83], ["O", "4c", 0.111, 0.2695, 0.7627], ["O", "4c", 0.1478, 0.3156, 0.3708], ["O", "4c", 0.1743, 0.6672, 0.6187]], "relaxed_in": "r²SCAN", "starting_structure": "a measured one from the Crystallography Open Database"}, "ground_state": {"method": "r²SCAN", "program": "dft", "energy_above_hull_meV_per_atom": 119, "magnetic_order": "none"}, "notes_on_the_results": {"notes": ["The conductivity isn't settled, since at 600 K the calculated widths of its phonons are on average 82.7% of their frequencies, counting none as over 100%, and we trust this perturbation theory only up to 8%. Without four-phonon scattering, whose calculated rates are unsure once they are so high, the mean width would be 10.8%. The fitted force constants give no imaginary phonon.", "The solution itself came to 2.91 W/(m K), as a mean over directions. That and the figures below may be far off, and count as no values. In our tests, crystals that were too anharmonic mostly came out at 0.4 to 0.9 times their measured conductivities, but CuI at 4 times. The force constants were fitted to the forces in 142 randomly displaced supercells, with Born charges found by perturbation theory with r²SCAN.", "By direction, the solution came to 1.97 W/(m K) along a, 3.55 along b and 2.28 along c, and its principal values are 1.16, 3.55 and 4.01. The lowest lies 32° from a.", "The heat capacity is 2.90 MJ/(m³ K). In displacements as large as classical thermal motion's, the cubic forces are 21% of the harmonic ones. The strongest bonds set that figure, which says little of a loosely held atom. Over all the modes, most of which carry little heat, the phonons' widths are on average 82.7% of their frequencies, and would be 10.8% without four-phonon scattering. Four-phonon collisions make 85% of the scattering of those that carry the heat.", "Half of the heat is carried by phonons below 38 cm⁻¹, and nine tenths below 90, in a spectrum that reaches 3553 and whose widest gap runs from 1751 to 2983. Half is carried by free paths of over 0.60 nm, in modes that hold 0.25% of the heat capacity. Half is carried by phonons that are faster than 2.4 km/s, and half by those that live longer than 0.24 ps. These medians follow whichever modes still carry the heat, so more scattering can raise them. Those figures are of the mean over directions. In the worst one, half of the heat is carried by modes that hold 0.11% of the heat capacity, and the carriers' velocities have a median component that way of 2.2 km/s, and their lifetimes a median of 0.24 ps. In the best, those are 0.09%, 2.3 km/s and 0.24 ps.", "By frequency, in steps of 50 cm⁻¹ from zero, the shares of the heat are 70, 21, 1, 0, 1, 1 and 2%, with 5% above 350. By branch, counted from the lowest at each wavevector, the first 6 carry 28, 39, 22, 1, 0 and 0%, and the other 69 together 10%.", "These are the 8 modes with the largest shares of the heat on this mesh of 210 wavevectors, each with its number of equivalent wavevectors, its frequency, speed and lifetime, and their joint share: branch 1 at q = (1/3, 0, 0), ×2, 24 cm⁻¹, 2.5 km/s, 1.1 ps, 10.8%; branch 2 at q = (1/3, 0, −1/7), ×2, 27 cm⁻¹, 2.6 km/s, 0.93 ps, 9.3%; branch 3 at q = (1/3, 0, 0), ×2, 52 cm⁻¹, 4.6 km/s, 0.24 ps, 7.7%; branch 3 at q = (0, 0, 1/7), ×2, 38 cm⁻¹, 4.6 km/s, 0.24 ps, 5.7%; branch 2 at q = (1/3, 1/5, 0), ×4, 32 cm⁻¹, 2.1 km/s, 0.30 ps, 3.5%; branch 1 at q = (1/3, 1/5, 0), ×4, 31 cm⁻¹, 2.2 km/s, 0.29 ps, 3.4%; branch 2 at q = (1/3, 1/5, −1/7), ×4, 35 cm⁻¹, 2.4 km/s, 0.23 ps, 3.4%; branch 3 at q = (0, 1/5, 0), ×2, 38 cm⁻¹, 3.5 km/s, 0.15 ps, 2.7%. The modes nearest Γ also stand for the longer waves that the mesh misses, so their shares, and those of the lowest frequencies, depend on the mesh. The four-phonon rates are sampled at random, so the lifetime and share of a mode that is scattered mostly that way can be far off.", "It would be 9% higher without four-phonon scattering, the same with one isotope of each element, and the same by relaxation times, which treat every collision as resisting the flow. Tunnelling between modes gives 99% of it, or 2.9 W/(m K), which is left out of the shares of the heat above. In grains of 100 nm, whose walls scatter every phonon, it is 2.91 W/(m K), or 100% as much. That includes 2.9 W/(m K) of tunnelling, which was calculated again with the walls' scattering added to the modes' widths. Of the heat in those grains, tunnelling aside, half is carried below 38 cm⁻¹ and nine tenths below 92, and the lowest three branches carry 89%. With tunnelling, the conductivity within such a grain is 1.97 W/(m K) along a, 3.55 along b and 2.28 along c. Tunnelling isn't calculated again for the mean values without four-phonon scattering and with one isotope of each element, but is held at 2.9 W/(m K).", "By the fitted force constants, the lowest optical mode at Γ is 77 cm⁻¹, moving the atoms mostly along a, with 45% of its kinetic energy on N, 20% on C (16% on C2), 12% on O, 12% on H and 12% on Lu; and the lowest mode of the waves that double the cell, at q = (0, 0, 1/2), is 44 cm⁻¹, moving the atoms mostly along a, with 56% of its kinetic energy on Lu and 32% on O. A mode can be low because its atoms are heavy, so these shares needn't show which atom is held most loosely.", "At 600 K its phonons are strongly damped. Heat then also shifts their frequencies, which is left out, and can change the value by a third or more. The widths and the four-phonon share may be too high, and the conductivity too low, since the crystal has stiff bonds, with phonons up to 3553 cm⁻¹, and where such bonds swing, as in a molecular ion, this method can overstate four-phonon scattering. Hydrogen's zero-point motion is large, and its effect on the force constants is left out. In our test, r²SCAN gave LiH 1.5 times its measured conductivity, and NaH 3 times a pressed pellet's.", "A separate calculation of its harmonic spectrum, by frozen waves, found no imaginary mode at its own wavevectors.", "The remaining notes are on the crystal's structure and ground state.", "Another structure of this formula, a measured one (COD 4512642) in space group C222_1, lies 7 meV per atom below the crystal."]}, "run_times": {"this_property": ["Drawing of randomly displaced supercells: 4 s on 4 vCPUs (AMD EPYC).", "r²SCAN single point, 116 runs: from 6 s (75 atoms, 2×2×2 k-mesh) to 28 s (125 atoms, 4 k-points) on 16 vCPUs, summing to 25 min.", "r²SCAN single point, 30 runs: from 16 s (75 atoms, 4 k-points) to 23 s (100 atoms, 2 k-points) on 4 vCPUs (Intel Xeon), summing to 9.6 min.", "r²SCAN DFPT permittivity and Born charges with their ground state (25 atoms, 48 k-points, further k-points of its own for the field's response): 22 s on 16 vCPUs (Intel Xeon).", "phono3py and FourPhonon, phonon Boltzmann transport with three-phonon scattering and randomly sampled four-phonon processes, after a fit of force constants to given forces (25 atoms, 210 three-phonon q-points): 18 min on 16 vCPUs (AMD EPYC).", "Together these used 12 vCPU-hours."]}}